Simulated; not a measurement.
{"formula": "Sr2Co2O5", "space_group": "P4/mmm", "property": "refractive index and optical absorption", "method": {"name": "r²SCAN+U by independent particles, moved to HSE06's gap, without excitons, local fields, phonons or spin–orbit coupling", "program": "dft", "known_error": "We have no test on magnets, and in our tests on 54 other crystals with direct gaps over 1.2 eV, it missed the refractive index measured below the gap by 3% on average."}, "notes": ["The onsets share the error of HSE06's gap. In our tests on 44 magnetic insulators of 3d metals, HSE06 missed the measured gap, mostly an edge of absorption, by 0.7 eV on average, and was usually too wide.", "The remaining notes are on the crystal's structure and ground state.", "In our tests on oxides, the gap in r²SCAN with a U missed measured ones by 0.5 eV on average, and was about as often too wide as too narrow.", "r²SCAN+U can choose the wrong magnetic order, or give one to a crystal that really has none."], "caution": "Some of these results are doubtful; see the notes after them.", "values": {"refractive_index_at_long_wavelengths": 2.25, "electronic_permittivity": 5.06, "refractive_index_at_589_nm": 2.39, "refractive_index_at_589_nm_by_polarisation": {"across c": 2.41, "along c": 2.36}, "birefringence_at_long_wavelengths": 0.035, "birefringence_at_589_nm": 0.051, "abbe_number": null, "onset_of_direct_absorption_at_1_per_μm_eV": 2.84, "onset_above_band_gap_eV": 0.31, "onset_of_direct_absorption_at_10_per_μm_eV": 3.56, "direct_absorption_at_589_nm_per_μm": 0, "efficiency_of_an_ideal_solar_cell_0.5_μm_thick_by_direct_absorption_percent": 5.8}, "structure": {"cell": {"a": 5.57, "c": 3.619}, "sites": [["Sr", "2e", 0, 0.5, 0.5], ["Co", "1a", 0, 0, 0], ["Co", "1c", 0.5, 0.5, 0], ["O", "1b", 0, 0, 0.5], ["O", "4j", 0.2667, 0.2667, 0]], "relaxed_in": "r²SCAN+U (U = 2.3 eV on Co)", "starting_structure": "a calculated one from the Materials Project"}, "ground_state": {"method": "r²SCAN+U", "program": "dft", "energy_above_hull_meV_per_atom": 32, "magnetic_order": "antiferromagnetic", "kind_of_order_is_decided_in_this_method": false}, "notes_on_the_results": {"notes": ["Every transition is moved up by 1.61 eV, which makes the least direct gap 2.53 eV, as in HSE06. That is also its band gap.", "The transition across r²SCAN+U's least direct gap is forbidden or nearly so: its Kane energy 2|p|²/m is under 0.01 eV. The first transition at that point whose mean Kane energy is 1 eV or more lies 2.85 eV higher.", "Direct absorption that is under 1 per μm, but can still matter in a thick piece, begins at the least direct gap of 2.53 eV.", "Some polarisation reaches 1 per μm at 2.82 eV, and at 2.91 eV all of them do, a spread of 0.09 eV. By axis, it is first reached at 2.83 eV across c and 2.91 eV along c.", "Up to 10 eV, the mean ε₂, smoothed by 0.1 eV, has peaks of 7.8 at 4.2 eV, 6.8 at 5.0 eV and 2.9 at 8.0 eV.", "The mean index rises by 0.1399 from 656 to 486 nm, for an Abbe number of 10.0, which doesn't count, since the crystal absorbs at or near those wavelengths.", "Sunlight (AM1.5G) offers 5.8 mA/cm² above the band gap of 2.53 eV, of which a film 500 nm thick on a mirror, with no reflection at its front, absorbs 2.9. With only the radiative loss of a perfect absorber with that gap, a film's efficiency would be 5.8%. That is as uncertain as the absorption near the edge.", "The shift exceeds the gap that it corrects, so the strength of the absorption near the edge is uncertain. Where that absorption is strong, the index is uncertain too, even at long wavelengths. In a magnet one shift for all transitions is crude, and those within an ion's own shell, which colour many such crystals, are missing. Its magnetic order, with its orbitals, has less symmetry than the given structure, and so adds to any difference between polarisations. Domains, or warmth, would average that part out.", "The order of its spins splits polarisations that the given structure makes alike, so the spread of the onsets is unsure, and the birefringence may owe something to that order.", "The remaining notes are on the crystal's structure and ground state.", "Another structure of this formula, one from the Materials Project in space group Pnma, lies 31 meV per atom below the crystal."]}, "run_times": {"this_property": ["HSE06 single point with band energies (18 atoms, 36 k-points, bands at 6 k-points, spin-polarised): 59 s on 16 vCPUs (Intel Xeon).", "r²SCAN+U single point with independent-particle optics (18 atoms, 200 k-points, 100-point k-mesh for the optics, 175 bands, k·p interpolation between the k-points, spin-polarised): 97 s on 16 vCPUs (Intel Xeon).", "r²SCAN+U single point with independent-particle optics (18 atoms, 200 k-points, 1 k-point for the optics, 63 empty bands, spin-polarised): 52 s on 16 vCPUs (Intel Xeon).", "Together these used 55 vCPU-minutes."]}}